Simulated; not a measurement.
{"formula": "CaZnOSe", "space_group": "P6_3mc", "property": "effective masses", "method": {"name": "r²SCAN without spin–orbit coupling or phonons, as the bare bands' conductivity masses, averaged over each edge's carriers at 300 K", "program": "The DFT code and BoltzTraP2 26.3.1", "known_error": "In our tests against HSE06 with spin–orbit coupling, r²SCAN's mean masses were 8% off for the electrons of 12 semiconductors and 13% off for the holes of nine, which were mostly too light."}, "notes": ["A carrier's mass is the harmonic mean over directions.", "The distance to the next band is the least at one k-point, among the states within 0.1 eV of the edge.", "The remaining notes are on the crystal's structure and ground state.", "The gap in r²SCAN is typically 20 to 30% too narrow, by our tests."], "structure": {"cell": {"a": 3.862, "c": 11.58}, "sites": [["Ca", "2b", "1/3", "2/3", 0], ["Zn", "2a", 0, 0, 0.2161], ["O", "2a", 0, 0, 0.0522], ["Se", "2b", "1/3", "2/3", 0.3035]], "relaxed_in": "r²SCAN", "starting_structure": "a calculated one, made by putting other elements into a structure from the Materials Project or the Crystallography Open Database and relaxing it with the learned potential PET-OMat"}, "values": {"electron_mass_mₑ": 0.24, "electron_masses_by_direction_mₑ": {"in the ab plane": 0.22, "along c": 0.29}, "electron_density_of_states_mass_mₑ": 0.23, "effective_density_of_conduction_states_at_300_K_per_cm3": 2.9e+18, "conduction_bottom_at": "Γ", "distance_to_the_next_conduction_band_eV": 0.76, "hole_mass_mₑ": 0.84, "hole_masses_by_direction_mₑ": {"in the ab plane": 0.61, "along c": 3.5}, "hole_density_of_states_mass_mₑ": 1.7, "effective_density_of_valence_states_at_300_K_per_cm3": 5.4e+19, "valence_top_at": "Γ", "distance_to_the_next_valence_band_eV": 0.0}, "ground_state": {"method": "r²SCAN", "program": "dft", "energy_above_hull_meV_per_atom": 24, "magnetic_order": "none"}, "notes_on_the_results": {"notes": ["Two bands meet at the valence top."]}, "run_times": {"this_property": ["r²SCAN single point with band energies, 4 runs (8 atoms, 72 k-points): from 17 s (bands at 44 k-points) to 18 s (bands at 76 k-points) on 4 vCPUs (AMD EPYC), summing to 71 s.", "r²SCAN single point with band energies, 2 runs (8 atoms, 72 k-points, bands at 320 k-points): 11 to 13 s each on 16 vCPUs (AMD EPYC).", "BoltzTraP2, band interpolation and Boltzmann transport (8 atoms, 5 bands, 206 irreducible k-points): 21 s on 4 vCPUs (Intel Xeon).", "Together these used 13 vCPU-minutes."]}}